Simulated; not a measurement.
{"formula": "SrCo3(CO3)4", "space_group": "R3", "property": "effective masses", "method": {"name": "r²SCAN+U without spin–orbit coupling or phonons, as the bare bands' conductivity masses, averaged over each edge's carriers at 300 K", "program": "The DFT code and BoltzTraP2 26.3.1"}, "notes": ["A carrier's mass is the harmonic mean over directions.", "The distance to the next band is the least at one k-point, among the states within 0.1 eV of the edge.", "The masses are averaged over magnetic domains.", "A density-of-states mass is that of one band with both spins which would hold as many carriers.", "The moments are held in their order, which a real crystal may have lost at 300 K. Another order, even of nearly the same energy, can halve or double a heavy mass.", "These masses can depend strongly on the U, and with the same U two codes differed by a quarter in one of our tests. Real carriers in such a crystal may hop as small polarons, which are left out.", "Coordinates of k are in the reciprocal axes of the conventional cell.", "The remaining notes are on the crystal's structure and ground state.", "In our tests on oxides, the gap in r²SCAN with a U missed measured ones by 0.5 eV on average, and was about as often too wide as too narrow.", "r²SCAN+U can choose the wrong magnetic order, or give one to a crystal that really has none.", "With a U, an order of the d orbitals can distort a crystal far more than it really does."], "caution": "Some of these results are doubtful; see the notes after them.", "values": {"electron_mass_mₑ": 29, "electron_masses_by_direction_mₑ": {"in the ab plane": 28, "along c": 32}, "electron_density_of_states_mass_mₑ": 14, "effective_density_of_conduction_states_at_300_K_per_cm3": 1.3e+21, "conduction_bottom_at": "zone-boundary point k = (0.5, 0, 0.5)", "distance_to_the_next_conduction_band_of_its_spin_eV": 0.0, "distance_to_the_conduction_bottom_of_the_other_spin_eV": 0.06, "hole_mass_mₑ": 4.3, "hole_masses_by_direction_mₑ": {"in the ab plane": 3.4, "along c": 11}, "hole_density_of_states_mass_mₑ": 4.9, "effective_density_of_valence_states_at_300_K_per_cm3": 2.7e+20, "valence_top_at": "zone-boundary point k = (0, 1, 0.5)", "distance_to_the_next_valence_band_of_its_spin_eV": 0.03, "distance_to_the_valence_top_of_the_other_spin_eV": 0.09}, "structure": {"cell": {"a": 9.615, "c": 7.966}, "sites": [["Sr", "3a", 0, 0, 0], ["Co", "9b", 0.0016, 0.5451, 0.0021], ["C", "3a", 0, 0, 0.5004], ["C", "9b", 0.0005, 0.4533, 0.502], ["O", "9b", 0.0017, 0.589, 0.5048], ["O", "9b", 0.0098, 0.21, 0.1881], ["O", "9b", 0.1329, 0.4552, 0.4801], ["O", "9b", 0.1359, 0.1321, 0.5001]], "relaxed_in": "r²SCAN+U (U = 2.3 eV on Co)", "starting_structure": "a calculated one from the Alexandria database"}, "ground_state": {"method": "r²SCAN+U", "program": "dft", "energy_above_hull_meV_per_atom": 34, "magnetic_order": "ferrimagnetic", "kind_of_order_is_decided_in_this_method": false}, "notes_on_the_results": {"notes": ["HSE06 puts the valence top at zone-boundary point k = (0.5, 0.5, 0), so the holes' masses may differ from these.", "The remaining notes are on the crystal's structure and ground state.", "The crystal's structure is within 0.1 Å of space group R32.", "The crystal's relaxation began in space group R32 with 20 atoms in the primitive cell, and didn't keep that symmetry.", "The magnetic order is undecided, since the lowest states are too close to rank with confidence.", "The gap depends on the order: in r²SCAN+U and on the same k-points, another state, with opposed spins and no net moment, has a gap that is 0.12 eV wider."], "on_the_method": {"known_error": "We have no test on magnets or on bands as narrow as its electrons' and holes', whose masses depend strongly on the functional and the U, and whose real carriers often hop as small polarons."}}, "run_times": {"this_property": ["r²SCAN+U single point with band energies, 6 runs (20 atoms, 6×6×6 k-mesh, spin-polarised): from 42 s (bands at 2 k-points) to 2.0 min (bands at 320 k-points) on 16 vCPUs (AMD EPYC), summing to 8.1 min.", "BoltzTraP2, band interpolation and Boltzmann transport (20 atoms, 13 bands, 613 irreducible k-points): 18 s on 4 vCPUs (AMD EPYC).", "Together these used 2.2 vCPU-hours."]}}